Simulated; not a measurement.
{"formula": "La5Cu2Ge", "space_group": "I4/mcm", "property": "magnetic moments under pressure", "method": {"name": "r²SCAN, from cells of slightly less and more volume with the shape and atoms relaxed, at 0 K", "program": "dft", "known_error": "In our tests of r²SCAN on three strongly magnetic metals, the net moment's fall with pressure was within 12% of the measured one in two of them, but three times too small in YFe₂, and in 29 crystals whose d ln m/d ln V was 1 or more, another meta-GGA found no magnetic order in half, and typically differed by a factor of two in the rest."}, "caution": "The crystal's structure or ground state is in some doubt; see the notes after the results.", "structure": {"cell": {"a": 8.25, "c": 13.03}, "sites": [["La", "4c", 0, 0, 0], ["La", "16l", 0.1624, 0.6624, 0.1471], ["Cu", "8h", 0.3786, 0.8786, 0], ["Ge", "4a", 0, 0, 0.25]], "relaxed_in": "r²SCAN", "starting_structure": "a calculated one from the Alexandria database"}, "values": {"log_moment_slope_with_log_volume": 7.22, "hydrostatic_bulk_modulus_GPa": 45.0}, "ground_state": {"method": "r²SCAN", "program": "dft", "energy_above_hull_meV_per_atom": 45, "magnetic_order": "ferromagnetic", "kind_of_order_is_decided_in_this_method": false}, "notes_on_the_results": {"notes": ["With 2% less and more volume (steps of 0.02 in ln V), and the shape and atoms relaxed, in the same magnetic order, the pressure changes by +0.93 and −0.87 GPa, which is a bulk modulus of 45.0 GPa. Each 1% of volume changes a by 0.28% and c by 0.44%.", "The integral of the spin density's size, which is 0.13 μB per atom, changes by −14.43% when squeezed and by +14.45% when stretched, so d ln m/d ln V is 7.22. The net moment changes by −0.113 and +0.118 μB per formula unit.", "The remaining notes are on the crystal's structure and ground state.", "The magnetic order is undecided, since the lowest states are too close to rank with confidence. DFT often gives a metal weak moments that the real one lacks, so this one's may not be real."]}, "run_times": {"this_property": ["r²SCAN relaxation in a fixed cell, 7 runs (16 atoms, 200 k-points, spin-polarised): from 29 s (1 step) to 2.8 min (3 steps) on 16 vCPUs, summing to 11 min."]}}